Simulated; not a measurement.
{"subject": "Diffusion of one Al adatom on Cu(100) under 1.5% of biaxial compression", "series": ["Adatoms on Cu(100) under 1.5% of biaxial compression, in which the adatom changes", "Al adatoms on Cu(100), under strain, in which the biaxial strain changes"], "substrate": "The cell has Cu₈₀ and one adatom, in 9.92 × 9.92 Å at 90°, and is 22.6 Å high. It was cut from the fcc crystal (a = 3.561 Å in r²SCAN+rVV10), with close-packed rows along x, and its lowest 32 atoms are held. The clean slab was relaxed in each semilocal method, also from one random shake, which found nothing lower by over 0.02 eV. No other reconstruction was tried, whatever the real face does.", "method": {"r²SCAN+rVV10": "Plane-wave PAW in the DFT code, with a cutoff of 450 eV (the middle of a smooth one), 3 × 3 k-points centred on Γ, Gaussian smearing of 0.15 eV extrapolated to zero, and a dipole correction. Sites and saddles were run without spin, unless a test of each found a lower magnetic state. Each site and saddle is converged to 0.03 eV/Å on DFT's own forces, and each saddle's DFT curvature along its path is negative or nearly zero, unless a doubt says otherwise. Forces had an SCF tolerance of 1e-6 eV an atom, which is looser than the default. Each energy had the default, and the program's search for lower electronic states.", "PBEsol": "Converged in the same way at its own lattice constant (+0.1%), with a cutoff of 420 eV. Its points began at r²SCAN+rVV10's, and it had no search of its own for other sites or paths.", "RPBE": "Converged in the same way at its own lattice constant (+3.2%), with a cutoff of 420 eV. Its points began at r²SCAN+rVV10's, and it had no search of its own for other sites or paths.", "search": "The learned potential PET-MAD-S v1.6.0 and then PET-OMAD-S v1.0.0, corrected to this case's 13 r²SCAN+rVV10 points, proposed the structures. From 3 unlike places it found 1 site and traced 1 path between sites, and 2 exchanges with one surface atom, of which DFT followed the lowest if it came within about 0.6 eV of the hops. Every energy here is DFT's, but which sites a saddle joins, and the stability of each point in other directions, rest on that corrected potential.", "left_out": "The energies have no zero-point or thermal part, and no spin–orbit coupling. The cell is neutral, and the surface has no defects but those named."}, "known_errors": ["No measurement on a strained, capped, alloyed or partly covered metal was compared. Against 87 measured barriers on flat faces, mostly of metals, r²SCAN+rVV10's median error is 26% (0.08 eV), more often too high than too low, which misses our mark of 20%. Between cases that share an adatom or a substrate and differ by over 0.1 eV, it has the right order in 169 of 186 pairs, with a mean error of 47% of the mean difference. The measurements have errors too, and those of different laboratories sometimes differ severalfold. On the 67 that all three have, the median errors are 25% in r²SCAN+rVV10, 26% in PBEsol and 19% in RPBE.", "Against 26 measured adsorption energies of metal atoms, nearly all on metals, r²SCAN+rVV10's median error is 26% (0.53 eV; always guessing the measured median gives 15%), and it binds too strongly in 21. That misses our mark of 10%.", "A harder search from other starts, begun on another potential, was made for 24 random cases of this sort. It changed none of 31 barriers by over 0.03 eV, and 2 more had a value in only one of the searches. Rearranged structures are only met by chance, and it met one over 0.1 eV below the usual search's lowest in 1 of those cases. In one its lowest site was 1.6 eV (20%) higher.", "In 15 random cases on flat metals, two more layers with a finer k-mesh and more vacuum changed barriers by a mean of 0.01 eV (2% of their mean size) and at most 0.03 eV, and adsorption energies by a mean of 0.04 eV (1% or less of their mean size) and at most 0.14 eV. In 1 case the larger cell gave no barrier. In one more the two cells' lowest sites were unlike structures, 2.8 eV apart.", "In 11 random cases on flat metals, a wider cell changed barriers by a mean of 0.01 eV (3% of their mean size) and at most 0.07 eV, and adsorption energies by a mean of 0.04 eV (1% of their mean size) and at most 0.11 eV. In one more the two cells' lowest sites were unlike structures, 1.1 eV apart."], "meanings": "An adsorption energy is from the clean slab and the free atom, and is negative where the atom binds. A barrier for hopping is the highest saddle on the lowest route that was found from the adatom's lowest site to a copy of it, less that site's energy. A structure counts as rearranged, and not as a site, if an atom of the slab has left its place, or if the adatom lies over 2 Å below where it would touch the slab from above (by covalent radii). In an exchange the adatom takes a surface atom's place, and that atom becomes the adatom. Its barrier also counts from the lowest site.", "energies_eV": {"barrier for hopping, in the easiest direction": {"r²SCAN+rVV10": 0.554, "PBEsol": 0.54, "RPBE": 0.479}, "barrier for exchange with a surface atom": {"r²SCAN+rVV10": 0.861, "PBEsol": 0.845, "RPBE": 0.639}, "adsorption energy": {"r²SCAN+rVV10": -3.749, "PBEsol": -3.805, "RPBE": -3.008}}, "agreement_between_methods": ["The barrier for hopping spans 0.075 eV among these 3 methods, or 14% of their mean size.", "The adsorption energy spans 0.797 eV among these 3 methods, or 23% of their mean size.", "Of the easiest hop and exchange, the easiest hop is lower in r²SCAN+rVV10, PBEsol and RPBE.", "They agree on the sign of each energy that more than one of them gives."], "rates_per_second": {"about": "At 25, 100, 250 and 400 °C, for crossing one copy of that saddle from the site that its barrier counts from, by transition-state theory with no tunnelling or recrossing. Every method takes r²SCAN+rVV10's prefactors, which treat the adatom alone, on a held slab, as a quantum harmonic oscillator. The prefactors haven't been checked against measurements, and an error of 0.1 eV in a barrier changes a rate 49-fold at 25 °C and 5.6-fold at 400 °C.", "hopping, in the easiest direction": {"prefactor": "6.9e12, 6.8e12, 6.7e12, 6.7e12 (from vibrations of 5.7, 5.7 and 7.6 THz at the site, and 4.7 and 7.8 THz across the saddle)", "r²SCAN+rVV10": "3.0e3, 2.3e5, 3.1e7, 4.8e8", "PBEsol": "5.2e3, 3.5e5, 4.2e7, 6.1e8", "RPBE": "5.6e4, 2.3e6, 1.6e8, 1.7e9", "fastest_over_slowest": "19, 10, 5.3, 3.6"}, "exchange with a surface atom": {"prefactor": "6.9e12, 6.8e12, 6.7e12, 6.7e12 (assumed to be that for hopping in the easiest direction, so these rates may be tenfold off or more)", "r²SCAN+rVV10": "1.9e-2, 1.6e1, 3.4e4, 2.4e6", "PBEsol": "3.6e-2, 2.6e1, 4.9e4, 3.2e6", "RPBE": "1.1e2, 1.6e4, 4.7e6, 1.1e8", "fastest_over_slowest": "5.7e3, 1.0e3, 1.4e2, 46"}}, "routes_in_r²SCAN+rVV10": {"barrier for hopping, in the easiest direction": "Routes of this height span the whole plane. On the corrected potential one of them has 1 move, of 2.5 Å, and advances by (-2.5, 0.0) Å.", "barrier for exchange with a surface atom": "On the corrected potential the Cu atom that is pushed out ends 3.6 Å from where the adatom was."}, "sites_and_saddles_in_r²SCAN+rVV10": {"lowest site": {"place": "a fourfold hollow", "nearest_neighbours_A": "4 Cu at 2.41", "height_over_the_clean_slab's_outermost_atom_A": 1.65, "most_displaced_atom_of_the_slab": "Cu, by 0.05 Å", "adatom's_Bader_charge_e": 0.99, "adatom's_Hirshfeld_moment_muB": 0.0, "change_in_the_work_function_eV": -0.15, "atoms_around_the_adatom_A": "Al 0.00 0.00 0.00; Cu 1.27 -1.27 -1.62; Cu 1.27 1.27 -1.62; Cu -1.27 -1.27 -1.62; Cu -1.27 1.27 -1.62; Cu 0.00 0.00 -3.44"}, "saddle of the hop": {"energy_over_the_lowest_site_eV": 0.554, "place": "a bridge", "nearest_neighbours_A": "2 Cu at 2.33", "height_over_the_clean_slab's_outermost_atom_A": 1.9, "most_displaced_atom_of_the_slab": "Cu, by 0.06 Å", "adatom's_Bader_charge_e": 0.81, "adatom's_Hirshfeld_moment_muB": 0.0, "change_in_the_work_function_eV": -0.2, "adatom's_rough_share_of_the_motion_along_the_path": 0.94, "atoms_around_the_adatom_A": "Al 0.00 0.00 0.00; Cu 1.28 0.00 -1.95; Cu -1.28 0.00 -1.95; Cu -1.24 -2.45 -1.86; Cu -1.24 2.45 -1.86; Cu 1.24 2.45 -1.87; Cu 1.24 -2.45 -1.87; Cu 0.00 1.24 -3.70; Cu 0.00 -1.24 -3.70; Cu -3.72 0.00 -1.91; Cu 3.72 0.00 -1.91"}, "saddle of the exchange": {"energy_over_the_lowest_site_eV": 0.861, "nearest_neighbours_A": "1 Cu at 2.33, 2 Cu at 2.35, 1 Cu at 2.49", "height_over_the_clean_slab's_outermost_atom_A": 1.29, "most_displaced_atom_of_the_slab": "Cu, by 1.50 Å, with its neighbours 2 Cu at 2.29, 1 Al at 2.33, 1 Cu at 2.52 Å", "adatom's_Bader_charge_e": 1.21, "adatom's_Hirshfeld_moment_muB": 0.0, "change_in_the_work_function_eV": -0.03, "adatom's_rough_share_of_the_motion_along_the_path": 0.21, "atoms_around_the_adatom_A": "Al 0.00 0.00 0.00; Cu -1.64 -1.64 -0.25; Cu -1.00 1.69 -1.30; Cu 1.69 -1.00 -1.30; Cu 1.53 1.53 -1.24; Cu 0.30 0.30 -3.02; Cu -2.14 0.40 -3.06; Cu 0.40 -2.14 -3.06; Cu -3.46 -0.74 -1.31; Cu -0.74 -3.46 -1.31; Cu 1.69 -3.43 -1.30; Cu -3.43 1.69 -1.30; Cu -2.04 -2.04 -2.96; Cu 0.35 2.80 -3.07; Cu 2.80 0.35 -3.07"}, "end of the exchange": {"nearest_neighbours_A": "1 Cu at 2.41, 2 Cu at 2.48, 2 Cu at 2.54, 1 Cu at 2.57, 2 Cu at 2.59, 1 Cu at 2.66", "height_over_the_clean_slab's_outermost_atom_A": 0.15, "most_displaced_atom_of_the_slab": "Cu, by 2.47 Å, with its neighbours 1 Cu at 2.39, 2 Cu at 2.40, 1 Al at 2.41 Å", "place": "in the place of the atom that it pushed out", "adatom's_Bader_charge_e": 1.55, "adatom's_Hirshfeld_moment_muB": 0.0, "change_in_the_work_function_eV": -0.15, "atoms_around_the_adatom_A": "Al 0.00 0.00 0.00; Cu -1.32 -1.32 1.52; Cu 2.48 -0.03 -0.15; Cu -0.03 2.48 -0.15; Cu -2.54 -0.04 -0.11; Cu -0.04 -2.54 -0.11; Cu 1.20 1.20 -1.92; Cu 1.19 -1.27 -1.91; Cu -1.27 1.19 -1.91; Cu -1.27 -1.27 -1.95; Cu 2.44 2.44 -0.15; Cu 2.44 -2.51 -0.15; Cu -2.51 2.44 -0.15; Cu -2.54 -2.54 -0.13; Cu -0.03 -0.03 -3.75"}}, "clean_surface": {"work_function_eV": {"r²SCAN+rVV10": 4.64, "PBEsol": 4.67, "RPBE": 4.32}, "top_layer's_d_band_centre_from_the_Fermi_level_eV": {"r²SCAN+rVV10": {"Cu": -2.54}}}, "free_atom": {"moment_muB": {"r²SCAN+rVV10": 1.0, "PBEsol": 1.0, "RPBE": 1.0}}, "run_times": ["r²SCAN+rVV10 relaxation of a bulk metal in the DFT code (1 atoms): 8 s on 8 vCPUs (AMD EPYC).", "r²SCAN+rVV10 relaxation of a clean slab (80 atoms): 369 s on 16 vCPUs (AMD EPYC).", "search for sites and paths on the learned potential PET-MAD-S v1.6.0 (81 atoms): 124 s on 8 vCPUs (Intel Xeon).", "r²SCAN+rVV10 single points that steer the search in the DFT code, 2 runs (81 atoms): 142 to 179 s each on 16 vCPUs (Intel Xeon).", "search for sites and paths on the learned potential PET-OMAD-S v1.0.0, corrected to the DFT points so far, 2 runs (81 atoms): 121 to 186 s each on 8 vCPUs (AMD EPYC, Intel Xeon).", "r²SCAN+rVV10 points that settle a minimum, and its search for lower states, in the DFT code, 2 runs (81 atoms): 600 to 914 s each on 16 vCPUs (Intel Xeon).", "r²SCAN+rVV10 points that settle a saddle, and its search for lower states, in the DFT code, 2 runs (81 atoms): 498 to 1,164 s each on 16 vCPUs (AMD EPYC, Intel Xeon).", "r²SCAN+rVV10 single point of a clean slab, with the search for lower states, in the DFT code (80 atoms): 516 s on 16 vCPUs (AMD EPYC).", "r²SCAN+rVV10 states of a free atom in the DFT code (1 atoms): 222 s on 8 vCPUs (AMD EPYC).", "r²SCAN+rVV10 single points for the adatom's vibrations in the DFT code, 2 runs (81 atoms): 237 to 390 s each on 16 vCPUs (Intel Xeon 6975P-C).", "PBEsol relaxation of a bulk metal in the DFT code (1 atoms): 7 s on 8 vCPUs (AMD EPYC).", "PBEsol relaxation of a clean slab, 2 runs (80 atoms): 28 to 242 s each on 16 vCPUs (AMD EPYC).", "PBEsol single point of a clean slab, with the search for lower states, in the DFT code (80 atoms): 342 s on 16 vCPUs (AMD EPYC).", "PBEsol states of a free atom in the DFT code (1 atoms): 65 s on 8 vCPUs (AMD EPYC).", "PBEsol points that settle a minimum, and its search for lower states, in the DFT code (81 atoms): 198 s on 16 vCPUs (AMD EPYC).", "PBEsol points that settle a saddle, and its search for lower states, in the DFT code, 2 runs (81 atoms): 241 to 710 s each on 16 vCPUs (AMD EPYC, Intel Xeon).", "RPBE relaxation of a bulk metal in the DFT code (1 atoms): 6 s on 8 vCPUs (AMD EPYC).", "RPBE relaxation of a clean slab, 2 runs (80 atoms): 22 to 337 s each on 16 vCPUs (AMD EPYC).", "RPBE single point of a clean slab, with the search for lower states, in the DFT code (80 atoms): 310 s on 16 vCPUs (AMD EPYC).", "RPBE states of a free atom in the DFT code (1 atoms): 41 s on 8 vCPUs (AMD EPYC).", "RPBE points that settle a minimum, and its search for lower states, in the DFT code (81 atoms): 317 s on 16 vCPUs (AMD EPYC).", "RPBE points that settle a saddle, and its search for lower states, in the DFT code, 2 runs (81 atoms): 355 to 662 s each on 16 vCPUs (AMD EPYC, Intel Xeon)."]}